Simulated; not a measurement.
{"formula": "CeCd3As3", "space_group": "Cmcm", "property": "electric field gradients and quadrupole couplings", "method": {"name": "r²SCAN+rVV10", "program": "dft", "known_error": "In our tests on 74 crystals, none a known magnet or with a U, 83 quadrupole couplings lay typically 10% from the measured ones, but small ones can be far off, and in four salts with nearly degenerate d orbitals Fe's Mössbauer splittings were mostly 1.6 to 3 times too large."}, "notes": ["The gradients are for atoms at rest. Vzz is the tensor's principal value of largest size. A coupling is the size of eQVzz/h, for the isotope's tabulated quadrupole moment Q (Stone, IAEA, INDC(NDS)-0833, 2021). A site's number counts its element's sites in the structure's order.", "Spin–orbit coupling is left out, which can move the gradients at and beside Ce. In our tests it moved some heavy elements' by next to nothing, and Bi's in Bi₂Se₃ by over half.", "The gradients are those of the magnetic state, whose order, uneven filling of the orbitals or slight distortion can give a site a gradient or an asymmetry that the structure's symmetry forbids. Where it makes a site's atoms differ, the largest is given. An NQR line leaves out the hyperfine field of that order, which would split it.", "The remaining notes are on the crystal's structure and ground state.", "The crystal's relaxation began in space group Ama2 with 14 atoms in the primitive cell, and ended within 0.03 Å of the higher symmetry of space group Cmcm.", "r²SCAN leaves the 4f electron of trivalent Ce at the Fermi level, which can make an insulator a metal. A partly filled 4f shell has several states in r²SCAN, and a calculation can end in one that is up to 0.1 eV per atom above the lowest.", "In our tests on intermetallic compounds and pnictides of trivalent Ce, HSE06 narrowed the gap in over a third, and widened it in most others. So the gap in r²SCAN+rVV10 can be too wide as well as too narrow.", "r²SCAN+rVV10 can choose the wrong magnetic order, or give one to a crystal that really has none."], "values": {"sites": {"Ce": {"Vzz_1e21_V_per_m2": null}, "Cd1": {"Vzz_1e21_V_per_m2": 25.3, "asymmetry": 0.06}, "Cd2": {"Vzz_1e21_V_per_m2": -3.67, "asymmetry": 0.58}, "As1": {"Vzz_1e21_V_per_m2": 6.29, "asymmetry": 0.05, "Vzz_axis": "along c (towards a neighbouring Cd)", "isotope": "75As", "quadrupole_coupling_size_MHz": 47.3, "highest_NQR_line_MHz": 23.7}, "As2": {"Vzz_1e21_V_per_m2": -4.83, "asymmetry": 0.12, "Vzz_axis": "at 70° to its shortest bond (to Cd)", "isotope": "75As", "quadrupole_coupling_size_MHz": 36.3, "highest_NQR_line_MHz": 18.2}}}, "structure": {"cell": {"a": 4.408, "b": 7.647, "c": 21.287}, "sites": [["Ce", "4a", 0, 0, 0], ["Cd", "4c", 0, 0.2724, 0.25], ["Cd", "8f", 0, 0.33, 0.627], ["As", "4c", 0, 0.6043, 0.25], ["As", "8f", 0, 0.3345, 0.0784]], "relaxed_in": "r²SCAN+rVV10", "starting_structure": "a calculated one from the Materials Project"}, "ground_state": {"method": "r²SCAN+rVV10", "program": "dft", "energy_above_hull_meV_per_atom": 0, "magnetic_order": "antiferromagnetic"}, "notes_on_the_results": {"notes": ["In 10²¹ V/m², Vzz comes out as +4.5 (asymmetry 0.09) at Ce. That isn't given as a value, since the f shell may be partly filled, and this calculation can't be relied on for which of its orbitals are filled.", "By Löwdin's projections, As1's p orbital along the axis of Vzz holds 1.53 electrons, and the two across it 1.57 each on average; As2's p orbital along the axis of Vzz holds 1.48 electrons, and the two across it 1.42 each on average. These counts move charge from anions to cations, so they compare only between sites with like neighbours, and to about 0.03 electron. In our tests an imbalance of under 0.2 electron followed the gradient poorly."]}, "run_times": {"this_property": ["r²SCAN+rVV10 single point with electric field gradients (28 atoms, 56 k-points, spin-polarised): 2.9 min on 16 vCPUs (Intel Xeon).", "r²SCAN+rVV10 single point (28 atoms, 56 k-points, spin-polarised): 2.5 min on 16 vCPUs (Intel Xeon).", "Together these used 87 vCPU-minutes."]}}